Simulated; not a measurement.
{"formula": "CaZnMn3Si5O15", "space_group": "P-1", "property": "relaxed structure and formation energy", "method": {"name": "r²SCAN+U (U = 1.7 eV on Mn)", "program": "dft", "known_error": "On oxides and halides with a U in our tests, it missed measured formation enthalpies by 0.03 eV per atom and volumes by 1% on average. Its competing phases and elements may have used any of our builds. Put on one zero, their energies agreed within 0.13 meV per atom in nine of ten, but about one magnetic run in fifty ended in another state."}, "notes": ["A learned potential took the relaxation's first steps, and DFT finished it. No distortion of lower symmetry was looked for, except any that an order of spins or orbitals brings, so the crystal may be unstable against one.", "The hull is built from a list of measured and predicted phases of these elements, in the same method. Most of those were relaxed by a learned potential and then loosely by DFT, which in a few left the potential's cell as it was.", "The energies of the metals with a U, and of O₂, F₂ and Cl₂, each have a shift that is fitted to measured formation enthalpies.", "A label such as Mn1 counts that element's sites, in the structure's order.", "Our list of phases has no other structure of this formula, so none was compared.", "In our tests on oxides of divalent Mn or Ni, the gap in r²SCAN with a U was mostly too narrow, by up to 1.8 eV.", "r²SCAN+U can choose the wrong magnetic order, or give one to a crystal that really has none."], "caution": "Some of these results are doubtful; see the notes after them.", "structure": {"cell": {"a": 6.716, "b": 7.714, "c": 11.72, "alpha": 105.28, "beta": 92.03, "gamma": 93.36}, "sites": [["Ca", "2i", 0.1294, 0.0451, 0.1959], ["Zn", "2i", 0.3118, 0.3156, 0.4814], ["Mn", "2i", 0.3147, 0.4924, 0.7725], ["Mn", "2i", 0.3733, 0.6827, 0.0573], ["Mn", "2i", 0.4629, 0.8832, 0.3549], ["Si", "2i", 0.0013, 0.2248, 0.6215], ["Si", "2i", 0.1399, 0.269, 0.9726], ["Si", "2i", 0.2068, 0.4592, 0.2437], ["Si", "2i", 0.2597, 0.7415, 0.5892], ["Si", "2i", 0.3502, 0.9262, 0.8465], ["O", "2i", 0.0106, 0.5761, 0.2801], ["O", "2i", 0.0597, 0.7347, 0.5057], ["O", "2i", 0.0788, 0.7422, 0.0857], ["O", "2i", 0.1345, 0.3139, 0.1171], ["O", "2i", 0.1516, 0.9241, 0.3528], ["O", "2i", 0.2019, 0.055, 0.9363], ["O", "2i", 0.2055, 0.8604, 0.7224], ["O", "2i", 0.2392, 0.2023, 0.6221], ["O", "2i", 0.2433, 0.3254, 0.3247], ["O", "2i", 0.3101, 0.3996, 0.9368], ["O", "2i", 0.3184, 0.5477, 0.6001], ["O", "2i", 0.3911, 0.5985, 0.2346], ["O", "2i", 0.3934, 0.7518, 0.8905], ["O", "2i", 0.4485, 0.838, 0.5398], ["O", "2i", 0.4591, 0.9545, 0.1786]], "relaxed_in": "r²SCAN+U (U = 1.7 eV on Mn)", "before_relaxation": {"source": "a calculated one from the Open Quantum Materials Database", "space_group": "P-1", "cell": {"a": 6.701, "b": 7.685, "c": 11.706, "alpha": 105.27, "beta": 92.01, "gamma": 93.4}, "sites": [["Ca", "2i", 0.1316, 0.047, 0.1936], ["Zn", "2i", 0.3076, 0.3111, 0.4807], ["Mn", "2i", 0.3115, 0.49, 0.7716], ["Mn", "2i", 0.3757, 0.6821, 0.0576], ["Mn", "2i", 0.4637, 0.8849, 0.3538], ["Si", "2i", 0.0008, 0.2193, 0.6222], ["Si", "2i", 0.1373, 0.2688, 0.9719], ["Si", "2i", 0.2083, 0.4609, 0.2431], ["Si", "2i", 0.2569, 0.7411, 0.589], ["Si", "2i", 0.3489, 0.9245, 0.8474], ["O", "2i", 0.0112, 0.5789, 0.2801], ["O", "2i", 0.0542, 0.7377, 0.5062], ["O", "2i", 0.0815, 0.7422, 0.0887], ["O", "2i", 0.1286, 0.3145, 0.1169], ["O", "2i", 0.1537, 0.9324, 0.3539], ["O", "2i", 0.1986, 0.0524, 0.9387], ["O", "2i", 0.2011, 0.8599, 0.7232], ["O", "2i", 0.2404, 0.1975, 0.6257], ["O", "2i", 0.2474, 0.3239, 0.3226], ["O", "2i", 0.3105, 0.3996, 0.9364], ["O", "2i", 0.3146, 0.5455, 0.6002], ["O", "2i", 0.3932, 0.6015, 0.2331], ["O", "2i", 0.3953, 0.7488, 0.8911], ["O", "2i", 0.4467, 0.8376, 0.538], ["O", "2i", 0.4595, 0.9544, 0.1779]]}}, "values": {"formation_energy_eV_per_atom": -2.819, "energy_above_hull_meV_per_atom": 2, "band_gap_eV": 3.33, "gap_is_direct": false, "least_direct_gap_eV": 3.56, "density_g_per_cm3": 3.7, "volume_Å3_per_atom": 11.68, "magnetic_order": "antiferromagnetic", "kind_of_order_is_decided_in_this_method": false, "net_moment_μB_per_formula_unit": 0.0, "dimensions_of_bonding": 3, "is_polar": false, "nearest_neighbours_Å": {"Si–O": 1.59, "Zn–O": 1.9, "Mn–O": 2.08, "Ca–O": 2.28}, "neighbours": {"Ca": "8 O (7 at 2.28 to 2.62 and 1 at 3.12 Å) and 2 Si at 3.10 and 3.12 Å", "Zn": "5 O (4 at 1.90 to 2.12 and 1 at 2.52 Å) [distorted ZnO₅ square pyramid; 1 more O at 2.93 Å]", "Mn1, Mn2 and Mn3": "6 O at 2.08 to 2.47 Å [MnO₆ octahedron, uneven bonds, angles 65 to 117°]", "Si1, Si2, Si3, Si4 and Si5": "4 O at 1.59 to 1.67 Å [SiO₄ tetrahedron, angles 101 to 121°]", "O1": "2 Si at 1.65 and 1.67 Å (129° apart) and 1 Mn at 2.24 Å", "O2": "2 Si at 1.62 and 1.64 Å (138° apart) and 1 Zn at 2.52 Å", "O3 and O5": "1 Si at 1.59 Å, 1 Mn at 2.08 to 2.13 Å and 1 Ca at 2.28 to 2.35 Å", "O4 and O7": "2 Si at 1.64 to 1.66 Å (129 to 145° apart) and 1 Ca at 2.48 to 2.55 Å", "O6": "2 Si at 1.65 and 1.67 Å (139° apart) and 2 Ca at 2.62 and 3.12 Å", "O8": "1 Si at 1.62 Å, 1 Zn at 2.12 Å and 2 Mn at 2.17 and 2.47 Å", "O9": "1 Si at 1.60 Å, 1 Zn at 1.90 Å (Si–O–Zn 144°) and 1 Ca at 2.35 Å", "O10 and O12": "1 Si at 1.62 Å and 3 Mn at 2.13 to 2.34 Å", "O11": "1 Si at 1.60 Å, 1 Zn at 1.95 Å and 1 Mn at 2.17 Å", "O13": "1 Si at 1.60 Å and 2 Mn at 2.14 and 2.16 Å", "O14": "1 Si at 1.63 Å, 1 Zn at 2.04 Å and 2 Mn at 2.21 and 2.29 Å", "O15": "1 Si at 1.61 Å, 2 Mn at 2.23 and 2.27 Å and 1 Ca at 2.36 Å"}, "shortest_distances_of_other_pairs_Å": {"Zn–Si": 2.87, "Si–Si": 2.99, "Mn–Si": 3.02, "Zn–Mn": 3.15, "Mn–Mn": 3.27, "Ca–Mn": 3.36, "Ca–Zn": 3.58, "Zn–Zn": 3.62}, "lowest_mixture_of_other_formulas": [{"formula": "CaMn4Si5O15", "space_group": "P-1", "share_of_atoms": 0.75, "formation_energy_eV_per_atom": -2.848, "structure_is_from": "the Materials Project"}, {"formula": "Zn2SiO4", "space_group": "R-3", "share_of_atoms": 0.14, "formation_energy_eV_per_atom": -2.347, "structure_is_from": "the Materials Project"}, {"formula": "SiO2", "space_group": "P3_221", "share_of_atoms": 0.06, "formation_energy_eV_per_atom": -3.12, "structure_is_from": "the Materials Project"}, {"formula": "CaSiO3", "space_group": "P-1", "share_of_atoms": 0.05, "formation_energy_eV_per_atom": -3.365, "structure_is_from": "the Materials Project"}], "energy_above_that_mixture_meV_per_atom": 2}, "notes_on_the_results": {"notes": ["Through its 8 O, Ca shares edges with 1 Ca, 2 Mn and 4 Si, and corners with 1 Zn and 4 Si. Through its 5 O, Zn shares edges with 2 Mn and 1 Si, and corners with 1 Ca, 1 Mn and 4 Si. Through its 6 O, Mn1 shares edges with 1 Zn, 3 Mn and 1 Si, and corners with 5 Si. Through its 6 O, Mn2 shares edges with 1 Ca and 4 Mn, and corners with 6 Si. Through its 6 O, Mn3 shares edges with 1 Ca, 1 Zn and 3 Mn, and corners with 1 Zn and 6 Si. Through its 4 O, each Si shares edges with 0 to 2 Ca, 0 to 1 Zn and 0 to 1 Mn, and corners with 0 to 2 Ca, 0 to 3 Zn, 2 to 4 Mn and 2 Si (Si–O–Si 129 to 145°).", "The formation energy is relative to fcc Ca, hcp Zn, Mn's fitted energy, diamond Si and O₂'s fitted energy.", "The relaxed crystal is itself among the listed phases, one from the Materials Project, and the Materials Project or the COD lists a sample in its space group.", "The magnetic order is undecided, since the lowest states are too close to rank with confidence.", "The gap depends on the order: in r²SCAN+U and on the same k-points, another state, with a net moment of 5.0 μB per formula unit, has a gap that is 0.08 eV narrower.", "Occupations of the d shells' natural orbitals, out of 1 for each spin, with U = 1.7 eV on Mn: Mn1, majority 1.00 × 3, 0.99 × 2 and minority 0.08, 0.07, 0.03, 0.02 × 2; Mn2, majority 1.00 × 3, 0.99 × 2 and minority 0.09, 0.07, 0.03, 0.02 × 2; Mn3, majority 1.00 × 3, 0.99 × 2 and minority 0.09, 0.07, 0.03, 0.02 × 2.", "The band gap is indirect, from the zone-boundary point k = (0.5, 0, 0) to Γ. The least direct gap lies at Γ. Here k is in the reciprocal axes of the conventional cell."]}, "run_times": {"relaxation_and_ground_state": ["The learned potential PET-OMat, first guess at the structure, which DFT may not use (50 atoms): 18 s on 4 vCPUs (AMD EPYC).", "r²SCAN+U single point, 52 runs (spin-polarised): from 14 s (50 atoms, 18 k-points, light settings) to 93 s (50 atoms, 72 k-points) on 16 vCPUs, summing to 23 min.", "r²SCAN+U relaxation (50 atoms, 18 k-points, spin-polarised, 6 steps): 36 s on 16 vCPUs (AMD EPYC).", "r²SCAN+U single point with band energies, 2 runs (50 atoms, 72 k-points, spin-polarised): 96 s (bands at 29 k-points) and 3.1 min (bands at 95 k-points) on 16 vCPUs (AMD EPYC).", "Together these used 7.5 vCPU-hours."]}}